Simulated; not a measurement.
{"material": "amorphous Ge₃₈Si₂₅Te₂₉Se₈", "family": "selector and phase-change alloys", "design": {"base": "Ge", "second": "Te", "second_percent": 29, "third": "Si", "third_percent": 25, "fourth": "Se", "fourth_percent": 8}, "nominal_atomic_percent": {"Ge": 38.0, "Se": 8.0, "Si": 25.0, "Te": 29.0}, "method": "A learned potential (a NEP) cooled 6 melts of about 100 atoms (starting temperature 1200 K) at 0.7 K/ps, under 0.3 GPa, and another, PET-MAD, annealed them. r²SCAN+rVV10 then relaxed each glass's atoms and volume at 0 K. The melts were cooled under a load, which was chosen to bring six trial glasses near their measured densities. So fast a quench leaves more disorder than a real glass has, and the composition may really crystallise or unmix. The cells were relaxed in r²SCAN+rVV10 at one k-point, without spin, first by VASP and then more tightly by our DFT code, which moved a cell's atoms by up to 0.20 Å. The density, the neighbours, the spectrum and HSE06's levels are our DFT code's, of the cells as it left them. The moduli, the formation energy and any dielectric constant are VASP's, of the cells as VASP had left them. A cell counts as relaxed if no force is over 0.15 eV/Å. A learned potential proposes how the ions follow a strain or a field, and directions in which it slides are pinned. That can leave one cell's modulus a fifth too high. The moduli are Voigt's averages, an upper bound. Neighbours are counted within 0.4 Å of the sum of their covalent radii but not across four-membered rings, and their means are over the atoms. The mean bond length averages each kind of bond's median. The formation energy is from the elements' crystals and molecules, whose runs had their own cutoff and k-meshes, with no correction. The electrons' responses are plain r²SCAN's. The spectrum is our DFT code's, of independent electrons on a 2×2×2 mesh, with the empty bands raised by HSE06's shift. Tauc's line is fitted where α is 100,000 to 400,000 per cm. The index is at 1550 nm, from that spectrum alone. The index leaves out the defects' absorption, below the Tauc gap or under 0.25 eV in r²SCAN. From that cut up to the foot of the range of Tauc's fit, or to 0.2 eV above the cut if that is higher, ε₂ is capped by a curve of Tauc's form, (1 − cut/E)², which is scaled to meet the spectrum there, so that ε₂ falls to zero with no step. That shape is a choice. The index's standard error holds the cut and the cap still. A nearly gapless cell's index can be a fifth from the others'. The gap between a cell's HSE06 levels is left out where its gap at Γ in r²SCAN+rVV10 is under 0.25 eV, as such a cell may have a lower state with spin. In plain r²SCAN the mean gap of the cells whose HSE06 gaps are given is 0.53 eV at Γ, but 0.34 eV on the spectrum's mesh, so a gap at Γ can overstate a cell's band gap.", "check_against_measurements": {"summary": "Against measurements on chalcogenide films and glasses, this method's mean error, and its root-mean-square error in a change, were: density 3% low and 4% (32 cases, and 1 with no value); Young's modulus 14% low and 20% (32 cases); index 7% high and 11% (18 cases); dielectric constant κ 4% high and 24% (8 cases, and 2 with no value); Tauc gap 22% low and 29% (27 cases). Over amorphous materials of all sorts, they were 1% high and 2% for 50 bond lengths, and 1% high and 13% for 53 coordination numbers. Between like materials the Tauc gap did no better than predicting no change. There were too few cases to judge dielectric constant κ. No formation energy or thermal conductivity was compared. The check didn't have the cap on the spectrum, or our DFT code's relaxation, spectra and levels, so the errors with those are untested.", "properties": {"density": {"bar": "met", "least_change_taken_as_resolved": "10%"}, "Young's modulus": {"bar": "missed, with an error in a change of 20%, against a bar of 13% and 44% for predicting no change", "least_change_taken_as_resolved": "22%"}, "refractive index": {"bar": "missed, with an error in a change of 11%, against a bar of 3.5% and 22% for predicting no change", "least_change_taken_as_resolved": "13%"}, "mean bond length": {"bar": "missed, with an error in a change of 2.7% among films, against a bar of 2% and 22% for predicting no change", "least_change_taken_as_resolved": "4%"}, "mean coordination number": {"bar": "missed, with an error in a change of 13% (15% among films), against a bar of 10% and 69% for predicting no change", "least_change_taken_as_resolved": "17%"}}, "failed": {"Tauc gap, between like materials": "an error in a change of 29%, against a bar of 9% and 24% for predicting no change"}}, "density_g_per_cm3": {"mean": 4.63, "standard_error": 0.025, "cells": 6}, "youngs_modulus_gpa": null, "refractive_index": {"mean": 3.899, "standard_error": 0.045, "cells": 6}, "static_dielectric_constant": {"mean": 15.939, "standard_error": 0.237, "cells": 2}, "tauc_gap_ev": {"mean": 0.721, "standard_error": 0.036, "cells": 6}, "mean_coordination": {"mean": 3.277, "standard_error": 0.012, "cells": 6}, "mean_bond_length_angstrom": {"mean": 2.506, "standard_error": 0.007, "cells": 6}, "formation_energy_ev_per_atom": {"mean": 0.06, "standard_error": 0.004, "cells": 6}, "reuss_lower_bound_on_youngs_modulus_gpa": null, "neighbours": {"Ge": {"Ge": {"number": 1.719, "median_distance_angstrom": 2.503}, "Se": {"number": 0.158, "median_distance_angstrom": 2.459}, "Si": {"number": 0.825, "median_distance_angstrom": 2.413}, "Te": {"number": 1.114, "median_distance_angstrom": 2.674}}, "Se": {"Ge": {"number": 0.75, "median_distance_angstrom": 2.459}, "Si": {"number": 1.396, "median_distance_angstrom": 2.309}}, "Si": {"Ge": {"number": 1.253, "median_distance_angstrom": 2.413}, "Se": {"number": 0.447, "median_distance_angstrom": 2.309}, "Si": {"number": 1.4, "median_distance_angstrom": 2.356}, "Te": {"number": 0.893, "median_distance_angstrom": 2.543}}, "Te": {"Ge": {"number": 1.46, "median_distance_angstrom": 2.674}, "Si": {"number": 0.77, "median_distance_angstrom": 2.543}, "Te": {"number": 0.034, "median_distance_angstrom": 2.783}}}, "spectrum": {"note": "Near and below the gap it includes the defect states that so fast a quench leaves. There one cell's transition can dominate, and so coarse a mesh can exaggerate it.", "photon_energy_ev": [0.2, 0.7, 1.2, 1.7, 2.2, 2.7, 3.2, 3.7], "epsilon_2": [0.0, 1.711, 4.929, 6.811, 9.245, 11.903, 13.606, 14.748]}, "each_cells_hse06_gap_between_levels_at_gamma_ev": [0.597, 0.97, null, 0.735, 0.657, 0.953], "hse06_shift_of_the_spectrum_ev": 0.311, "each_cells_refractive_index": [4.027, 3.902, 3.898, 3.711, 3.99, 3.857], "notes_on_the_results": {"why_null": "Values of youngs_modulus_gpa and reuss_lower_bound_on_youngs_modulus_gpa that aren't known to be sound are left out.", "remarks": ["Cell 1 gave no response to a field. As VASP had left it, its gap in r²SCAN is under 0.25 eV, which is too narrow for a finite field.", "Cell 3 gave no response to a field. As VASP had left it, its gap in r²SCAN is under 0.25 eV, which is too narrow for a finite field.", "HSE06's highest filled and lowest empty levels at Γ may be a defect's.", "HSE06's shift is how much further apart it puts the six levels on each side of the gap, on average, than r²SCAN does.", "Tauc's line is fitted to the cells' mean r²SCAN spectrum of independent electrons, raised by HSE06's shift, where α is 100,000 to 400,000 cm⁻¹.", "The cells that have a spectrum have a mean density of 4.630 g/cm³.", "These cells' mean spectrum absorbs at the index's wavelength (α is about 20,000 cm⁻¹, before any cap), so that figure is the real part.", "The index depends on the place and the shape of its cut. With a linear ramp from 0.2 eV below the cut to 0.2 eV above it, in place of the cap, it would be 4.030."]}, "run_times": ["melt and quench on a learned NEP in LAMMPS, and an anneal on PET-MAD-S 1.6, 6 runs (100 atoms): 1,102 to 1,554 s each on 4 vCPUs (AMD EPYC).", "r²SCAN+rVV10 relaxation in our DFT code, 6 runs (100 atoms): 65 to 143 s each on 8 vCPUs (AMD EPYC).", "r²SCAN optical spectrum and HSE06 levels in our DFT code, 6 runs (100 atoms): 96 to 408 s each on 16 vCPUs (AMD EPYC, Intel Xeon)."]}